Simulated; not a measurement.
{"formula": "C10H10Cl6CoN2", "space_group": "P-1", "property": "magnetic ground state among collinear orders", "method": {"name": "r²SCAN+rVV10", "program": "dft", "known_error": "On insulators without a U in our tests, it told rightly whether a magnet has a net moment or is an antiferromagnet in 124 of 135, missed measured ordered moments by 0.4 μB on average, and gave an order to 9 of 22 that really have none. Its competing phases and elements may have used any of our builds. Put on one zero, their energies agreed within 0.13 meV per atom in nine of ten, but about one magnetic run in fifty ended in another state."}, "notes": ["The moments are spins alone, and a site's is that within a sphere whose radius is about 0.4 of its atom's shortest bond.", "A label such as Cl1 counts that element's sites, in the structure's order.", "Without a U, the gap in r²SCAN+rVV10 of a compound with moments on an open d shell can be several times too narrow."], "caution": "Some of these results are doubtful; see the notes after them.", "values": {"magnetic_order": "ferromagnetic", "kind_of_order_is_decided_in_this_method": false, "net_moment_μB_per_formula_unit": 3.0, "magnetisation_T": 0.09, "site_moments_μB": {"Co": 2.48, "Cl1": 0.06, "Cl3": 0.06, "Cl5": 0.06, "Cl6": 0.06}, "list_of_orders": [{"order": "spins opposed in none of the Co–Co pairs at 6.68 Å, none at 8.08 Å, all at 8.39 Å and all at 8.67 Å", "energy_meV_per_magnetic_atom": 0.0}, {"order": "spins opposed in none of the Co–Co pairs at 6.68 Å, none at 8.08 Å, none at 8.39 Å and all at 8.67 Å", "energy_meV_per_magnetic_atom": 0.0}, {"order": "spins opposed in none of the Co–Co pairs at 6.68 Å, all at 8.08 Å, all at 8.39 Å and all at 8.67 Å", "energy_meV_per_magnetic_atom": 0.0}, {"order": "spins opposed in none of the Co–Co pairs at 6.68 Å, all at 8.08 Å, none at 8.39 Å and all at 8.67 Å", "energy_meV_per_magnetic_atom": 0.0}, {"order": "parallel spins", "energy_meV_per_magnetic_atom": 0}, {"order": "spins opposed in all of the Co–Co pairs at 6.68 Å, none at 8.08 Å, none at 8.39 Å and all at 8.67 Å", "energy_meV_per_magnetic_atom": 0.1}]}, "structure": {"cell": {"a": 6.677, "b": 8.076, "c": 14.606, "alpha": 91.11, "beta": 93.08, "gamma": 99.84}, "sites": [["N", "2i", 0.094, 0.1144, 0.392], ["N", "2i", 0.2441, 0.524, 0.861], ["H", "2i", 0.0462, 0.5436, 0.0926], ["H", "2i", 0.1275, 0.6222, 0.4336], ["H", "2i", 0.1441, 0.8641, 0.7008], ["H", "2i", 0.1511, 0.0392, 0.346], ["H", "2i", 0.1926, 0.2651, 0.606], ["H", "2i", 0.214, 0.9838, 0.908], ["H", "2i", 0.252, 0.3998, 0.8488], ["H", "2i", 0.3306, 0.0952, 0.4858], ["H", "2i", 0.4699, 0.4043, 0.1869], ["H", "2i", 0.5189, 0.9047, 0.8406], ["Co", "2i", 0.2863, 0.7434, 0.2406], ["C", "2i", 0.0621, 0.6955, 0.4836], ["C", "2i", 0.0631, 0.7266, 0.9142], ["C", "2i", 0.0763, 0.8278, 0.633], ["C", "2i", 0.0746, 0.5603, 0.8957], ["C", "2i", 0.1159, 0.2428, 0.5386], ["C", "2i", 0.1556, 0.7285, 0.5709], ["C", "2i", 0.1938, 0.1481, 0.4742], ["C", "2i", 0.2228, 0.853, 0.8947], ["C", "2i", 0.393, 0.8086, 0.8569], ["C", "2i", 0.4022, 0.641, 0.8412], ["Cl", "2i", 0.0098, 0.156, 0.7803], ["Cl", "2i", 0.1515, 0.2282, 0.0383], ["Cl", "2i", 0.2208, 0.4792, 0.2922], ["Cl", "2i", 0.366, 0.644, 0.6042], ["Cl", "2i", 0.4362, 0.7367, 0.1065], ["Cl", "2i", 0.467, 0.9164, 0.3495]], "relaxed_in": "r²SCAN+rVV10", "starting_structure": "a measured one from the Crystallography Open Database"}, "ground_state": {"method": "r²SCAN+rVV10", "program": "dft", "energy_above_hull_meV_per_atom": 207}, "notes_on_the_results": {"notes": ["By their coarse meshes of k-points, the list's energies can be several meV off.", "The lowest orders that were compared lie within 1 meV per magnetic atom of each other, so in this method the crystal would order only below about 10 K, if at all, unless other pairs of spins couple more strongly.", "The magnetic order is undecided, since the lowest states are too close to rank with confidence. One of them has opposed spins and no net moment, and the values are for another.", "This is the lowest state found from 17 collinear starts. The list's distances and energies, per Co, are from rougher runs with fewer k-points, on the structure relaxed from parallel spins. With the full k-points, and relaxed only where that promised a gain, the best other state lies within 0.1 meV per Co of it. The list leaves out further states, from 0.0 up."]}}